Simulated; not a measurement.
{"formula": "SiC", "space_group": "F-43m", "property": "a dopant's or impurity's charge states, levels and formation energy", "of": {"defect": "interstitial Mo"}, "series": ["Guests between the atoms in SiC (F-43m)", "Mo between the atoms in different crystals"], "results": {"r²SCAN": {"method": {"name": "r²SCAN supercell at one k-point, searched from several starting structures in PBEsol, with more supplied afterwards, corrected for its size, and set against HSE06's band edges, with the energies of the states that are stable or nearly so from a larger supercell of 144 atoms", "program": "VASP 6.6.1 for the supercells and the alignment of the band edges, and our DFT code for the host's permittivities, gap in HSE06 and competing phases, with our own scripts for the search, the relaxations and the size correction", "known_error": "As it's run here, against 10 measured levels of interstitials (all in Si or Ge), this method was 0.08 eV off on average, or 7% of the gap (18% at worst), where guessing mid-gap is 27% off. Any that it didn't find in the gap (2) count as at its edge. That passed our mark. As it's run here, against 33 measured levels of 4d and 5d metals on a site (21 in Si or Ge), this method was 0.18 eV off on average, or 14% of the gap (35% at worst), and mostly too high, where guessing mid-gap is 26% off. Any that it didn't find in the gap (5) count as at its edge. That passed our mark. The tests of the method as it's run here weren't blind: the calculation, and our rules for which values count, were refined after results on those cases had been seen, though nothing was fitted to them. Formation energies were checked only for 8 interstitial 3d metals in Si, and were 0.43 eV (16%) from measured ones on average, and mostly too low.", "formation_energies": "They are VASP's, all lowered by 0.12 eV, which is our DFT code's difference from it on single points at a charge of +1, each with its own elements. That is because VASP's PAW files here are lighter."}, "values": {"host_band_gap_in_HSE06_eV": 2.23, "stable_charges": [4, 3, 1, 0], "further_charges_may_be_stable": true, "transition_levels": [{"charges": "+4/+3", "above_valence_band_eV": 0.53, "below_conduction_band_eV": 1.7}, {"charges": "+3/+1", "above_valence_band_eV": 1.05, "below_conduction_band_eV": 1.17}, {"charges": "+1/0", "above_valence_band_eV": 1.72, "below_conduction_band_eV": 0.51}], "formation_energy_with_fermi_level_at_valence_band_top_eV": {"+4": 5.45, "+3": 5.98, "+2": 7.06, "+1": 8.09, "0": 9.8, "-1": 12.8}, "formation_energy_with_fermi_level_in_mid_gap_eV": 9.2, "growth_for_these_energies": {"favours_the_defect": "most", "chemical_potentials_from_elements_at_0_K_eV": {"Mo": -0.3}, "in_equilibrium_with": ["solid MoC from the Materials Project", "solid Mo₅Si₃ from the Materials Project"]}, "unpaired_electrons": {"+4": 0, "+3": 1, "+1": 1, "0": 0}, "capture_of_a_carrier": {"charge_before": 3, "captures": "electron", "zero_phonon_line_eV": 1.14, "relaxation_energy_eV": 0.52, "mean_phonon_energy_meV": null, "huang_rhys_factor": null, "classical_barrier_to_nonradiative_capture_eV": null, "emission_peak_if_radiative_eV": 0.62, "emission_width_at_300_K_eV": null}}, "bader_charges": {"method": "Bader's partition of r²SCAN's density in our DFT code, on VASP's structures and spins, in units of e. They are usually much smaller than formal charges.", "by_the_cell's_charge": {"+4": {"guest": 1.36, "nearest_neighbours": [{"element": "C", "count": 4, "mean_charge": -2.53, "in_the_perfect_crystal": -2.89}]}, "+3": {"guest": 1.15, "nearest_neighbours": [{"element": "Si", "count": 1, "mean_charge": 2.85, "in_the_perfect_crystal": 2.89}, {"element": "C", "count": 4, "mean_charge": -2.61, "in_the_perfect_crystal": -2.89}]}, "+1": {"guest": -0.01, "nearest_neighbours": [{"element": "Si", "count": 4, "mean_charge": 2.7, "in_the_perfect_crystal": 2.89}, {"element": "C", "count": 6, "mean_charge": -2.64, "in_the_perfect_crystal": -2.89}]}, "0": {"guest": -0.42, "nearest_neighbours": [{"element": "Si", "count": 4, "mean_charge": 2.7, "in_the_perfect_crystal": 2.89}, {"element": "C", "count": 6, "mean_charge": -2.67, "in_the_perfect_crystal": -2.89}]}}}, "second_code": {"method": "Our DFT code repeated the stable states in r²SCAN as single points on VASP's structures and spins, with its own PAW files and its own energies of the elements. It then searched each for a lower electronic state, with the spin free and the atoms held. The structures, the band edges, any change in a larger supercell and any hydrogen-like estimate are taken from the first calculation, so those aren't checked.", "levels_above_valence_band": {"(+4/+3)": {"VASP_eV": 0.53, "dft_eV": 0.54, "difference_as_percent_of_the_gap": 0.4}, "(+3/+1)": {"VASP_eV": 1.05, "dft_eV": 1.04, "difference_as_percent_of_the_gap": -0.9}, "(+1/0)": {"VASP_eV": 1.72, "dft_eV": 1.69, "difference_as_percent_of_the_gap": -1.0}}, "formation_energy_from_the_elements_in_mid_gap": {"VASP_eV": 9.02, "dft_eV": 8.91, "difference_as_percent": -1.3}, "search_by_charge": {"+4": "It found no state more than 0.05 eV lower.", "+3": "It found no state more than 0.05 eV lower.", "+1": "It found no state more than 0.05 eV lower.", "0": "It found no state more than 0.05 eV lower."}}, "g0w0": {"method": "Our DFT code ran G₀W₀ from r²SCAN, without spin–orbit coupling, on the host's own cell, with a k-mesh of 6×6×6, and on the defect's closed shells, with the supercell's 72 sites and one k-point. A closed shell's quasiparticle gives the level with the atoms held, and our own code corrects that for the cell's size, taking its charge as a point. VASP's energy of the relaxation that follows is added where an electron leaves, and subtracted where one arrives. A level that takes several electrons at once is the mean of its steps. These levels weren't converged in the cell's size or checked against measurements, and a d or f level can depend strongly on the functional from which G₀W₀ starts.", "host's_gap_eV": 2.59, "levels": {"(+4/+3)": {"r²SCAN's_level_as_percent_of_HSE06's_gap": 24, "G₀W₀'s_level_above_its_valence_band_eV": 0.52, "as_percent_of_its_gap": 20, "steps": [{"from_charge": 4, "to_charge": 3, "G₀W₀'s_level_with_the_atoms_held_eV": 0.76, "r²SCAN's_relaxation_energy_eV": 0.32, "change_in_a_larger_supercell_eV": 0.08}]}, "(+3/+1)": {"r²SCAN's_level_as_percent_of_HSE06's_gap": 47, "G₀W₀'s_level_above_its_valence_band_eV": 1.08, "as_percent_of_its_gap": 42, "steps": [{"from_charge": 2, "to_charge": 3, "G₀W₀'s_level_with_the_atoms_held_eV": 0.25, "r²SCAN's_relaxation_energy_eV": 1.02, "change_in_a_larger_supercell_eV": -0.19, "doubt": "The guest has a host atom's site at a charge of +3 but not at +2, so this relaxation energy includes that rearrangement."}, {"from_charge": 2, "to_charge": 1, "G₀W₀'s_level_with_the_atoms_held_eV": 1.76, "r²SCAN's_relaxation_energy_eV": 0.68}]}, "(+1/0)": {"r²SCAN's_level_as_percent_of_HSE06's_gap": 77, "G₀W₀'s_level_above_its_valence_band_eV": 1.86, "as_percent_of_its_gap": 72, "steps": [{"from_charge": 0, "to_charge": 1, "G₀W₀'s_level_with_the_atoms_held_eV": 1.53, "r²SCAN's_relaxation_energy_eV": 0.3, "change_in_a_larger_supercell_eV": 0.03}]}}}}, "HSE06": {"method": {"name": "HSE06 supercell at one k-point, with the atoms relaxed from where r²SCAN left them after a search in PBEsol, and from the structures that were supplied afterwards, and corrected for its size, with r²SCAN's changes of energy in a larger supercell of 144 atoms", "program": "Our DFT code, after the semilocal runs in VASP 6.6.1, with our own scripts for the search, the relaxations and the size correction", "known_error": "As it's run here, against 9 measured levels of interstitials (all in Si or Ge), this method was 0.13 eV off on average, or 12% of the gap (28% at worst), where guessing mid-gap is 26% off. Any that it didn't find in the gap (2) count as at its edge. That missed our pass mark, since it lacked over a fifth of the levels. It gave no value for 1 more. As it's run here, against 33 measured levels of 4d and 5d metals on a site (21 in Si or Ge), this method was 0.12 eV off on average, or 10% of the gap (32% at worst), and mostly too high, where guessing mid-gap is 26% off. Any that it didn't find in the gap (6) count as at its edge. That passed our mark. The tests of the method as it's run here weren't blind: the calculation, and our rules for which values count, were refined after results on those cases had been seen, though nothing was fitted to them."}, "values": {"host_band_gap_eV": 2.23, "stable_charges": [4, 3, 2, 1, 0], "transition_levels": [{"charges": "+4/+3", "above_valence_band_eV": 0.42, "below_conduction_band_eV": 1.81}, {"charges": "+3/+2", "above_valence_band_eV": 0.8, "below_conduction_band_eV": 1.43}, {"charges": "+2/+1", "above_valence_band_eV": 0.83, "below_conduction_band_eV": 1.39}, {"charges": "+1/0", "above_valence_band_eV": 1.57, "below_conduction_band_eV": 0.65}], "capture_of_a_carrier": {"charge_before": 2, "captures": "electron", "zero_phonon_line_eV": 1.39, "relaxation_energy_eV": 0.75, "mean_phonon_energy_meV": 57, "huang_rhys_factor": 13.2, "classical_barrier_to_nonradiative_capture_eV": 0.14, "emission_peak_if_radiative_eV": 0.65, "emission_width_at_300_K_eV": 0.54}}, "second_code": {"method": "For a random sample, VASP repeated this study in HSE06 with its own PAW files, from the same structures of r²SCAN's and those that were supplied, which it relaxed. It shares the host's gap, the step from the supercell's k-point to the valence-band top, the permittivity and r²SCAN's changes in a larger supercell. It tried only the spins that those structures had, and made no search for a lower state.", "levels_above_valence_band": {"(+4/+3)": {"dft_eV": 0.42, "VASP_eV": 0.42, "difference_as_percent_of_the_gap": 0.0}, "(+3/+2)": {"dft_eV": 0.8, "VASP_eV": 0.8, "difference_as_percent_of_the_gap": 0.0}, "(+2/+1)": {"dft_eV": 0.83, "VASP_eV": 0.85, "difference_as_percent_of_the_gap": 0.9}, "(+1/0)": {"dft_eV": 1.57, "VASP_eV": 1.59, "difference_as_percent_of_the_gap": 0.7}}, "formation_energy_from_the_elements_in_mid_gap": {"dft_eV": 8.57, "VASP_eV": 8.56, "difference_as_percent": -0.1}}}, "DD-RSH-CAM": {"method": {"name": "DD-RSH-CAM supercell at one k-point, with the atoms relaxed from where r²SCAN left them after a search in PBEsol, and from the structures that were supplied afterwards, and corrected for its size, with r²SCAN's changes of energy in a larger supercell of 144 atoms", "program": "Our DFT code, after the semilocal runs in VASP 6.6.1, with our own scripts for the search, the relaxations and the size correction", "known_error": "As it's run here, against 9 measured levels of interstitials (all in Si or Ge), this method was 0.23 eV off on average, or 20% of the gap (54% at worst), and mostly too high, where guessing mid-gap is 26% off. Any that it didn't find in the gap (2) count as at its edge. That missed our pass mark, since it lacked over a fifth of the levels. It gave no value for 1 more. As it's run here, against 31 measured levels of 4d and 5d metals on a site (21 in Si or Ge), this method was 0.17 eV off on average, or 13% of the gap (32% at worst), and mostly too high, where guessing mid-gap is 25% off. Any that it didn't find in the gap (6) count as at its edge. That passed our mark. It gave no value for 2 more. The tests of the method as it's run here weren't blind: the calculation, and our rules for which values count, were refined after results on those cases had been seen, though nothing was fitted to them."}, "values": {"host_band_gap_eV": 2.44, "stable_charges": [4, 3, 1, 0], "further_charges_may_be_stable": true, "transition_levels": [{"charges": "+4/+3", "above_valence_band_eV": 0.49, "below_conduction_band_eV": 1.96}, {"charges": "+3/+1", "above_valence_band_eV": 0.96, "below_conduction_band_eV": 1.48}, {"charges": "+1/0", "above_valence_band_eV": 1.71, "below_conduction_band_eV": 0.74}]}, "second_code": {"method": "For a random sample, VASP repeated this study in DD-RSH-CAM with its own PAW files, from the same structures of r²SCAN's and those that were supplied, which it relaxed. It shares the host's gap, the step from the supercell's k-point to the valence-band top, the permittivity and r²SCAN's changes in a larger supercell. It tried only the spins that those structures had, and made no search for a lower state.", "levels_above_valence_band": {"(+4/+3)": {"dft_eV": 0.49, "VASP_eV": 0.46, "difference_as_percent_of_the_gap": -1.0}, "(+1/0)": {"dft_eV": 1.71, "VASP_eV": 1.72, "difference_as_percent_of_the_gap": 0.6}}, "differences": "The charges that come out stable in the supercell, before any doubt of them, are +4, +3, +1, 0 in our DFT code, but +4, +3, +2, +1, 0 in VASP."}}}, "formation_energy_from_the_elements_in_mid_gap": {"about": "The guest comes from its element at 0 K, and any atom that it replaces returns to its own, so no compound limits their chemical potentials. The Fermi level is in the middle of HSE06's gap, and each method has its own lowest charge there. The elements have r²SCAN's structures and magnetic orders in each method, but for weak moments and moves worth under 0.05 eV, and any change that r²SCAN found in a larger supercell is added in each. Unless it's noted otherwise, the r²SCAN and rev-vdW-DF2 values are VASP's, shifted by our DFT code's difference from it on single points in r²SCAN. The HSE06 value comes from the same code and supercells as its levels, with no dispersion forces. The rev-vdW-DF2 value comes from single points in VASP on r²SCAN's structures and spins, at each charge within 0.5 eV of the lowest in r²SCAN. HSE06's and rev-vdW-DF2's formation energies haven't been checked against measurements. HSE06's value rests on elemental Mo, and a hybrid is poorly suited to a metal with partly filled d bands.", "r²SCAN": {"program": "VASP, shifted towards our DFT code", "charge": 1, "energy_eV": 8.91}, "HSE06": {"program": "our DFT code", "charge": 1, "energy_eV": 8.57, "by_charge_with_fermi_level_at_valence_band_top_eV": {"+4": 5.41, "+3": 5.83, "+2": 6.62, "+1": 7.46, "0": 9.03}}, "rev-vdW-DF2": {"program": "VASP, shifted towards our DFT code", "charge": 1, "energy_eV": 8.85}, "agreement": {"on_the_sign": "they agree", "spread_eV": 0.34, "spread_as_percent_of_the_mean_size": 4}}, "explaining_quantities": {"about": "These are for the first supercell, and the charges that came out stable, except those whose energy is only an estimate. Each functional relaxes from the last one's structure, and stops once it's predicted to gain under 8 meV more (16 in r²SCAN, after its first step), so distances may be a few hundredths of an Å off its own minimum, or still the last one's. One k-point can split bonds that should be equal, by as much as 6% for a soft centre in a narrow gap, and so a splitting of that size doesn't show a real distortion. A guest's move off its site may be false too. Orbitals are Kohn–Sham ones at the supercell's one k-point, which misses the band edges, and count from that functional's own valence-band top with no correction for the cell's charge, so they aren't transition levels. The nearest atoms needn't all be bonded.", "host_band_edges_on_r²SCAN's_structure_with_the_mean_potentials_aligned": {"r²SCAN": {"valence_band_top_eV": 0.0, "conduction_band_bottom_eV": 1.72}, "HSE06": {"valence_band_top_eV": -0.49, "conduction_band_bottom_eV": 1.74}}, "host_static_permittivity_in_r²SCAN_principal_values": [9.9, 9.9, 9.9], "r²SCAN": {"moments_and_shares": "within VASP's atomic spheres", "by_charge": {"+4": {"nearest_atoms_Å": {"C": [1.92, 1.93, 2.18, 2.18], "Si": [2.35]}, "largest_move_of_a_host_atom_Å": 2.08, "the_cell's_moment_μB": 0, "highest_filled_orbital": {"eV": 0.19, "percent_on_the_guest": 68}, "lowest_empty_orbital": {"eV": 1.4, "percent_on_the_guest": 77}}, "+3": {"nearest_atoms_Å": {"C": [1.96, 1.99, 2.16, 2.22], "Si": [2.3]}, "largest_move_of_a_host_atom_Å": 2.09, "the_cell's_moment_μB": 1, "moment_on_the_guest_μB": 0.8, "highest_filled_orbital": {"eV": 1.09, "percent_on_the_guest": 77}, "lowest_empty_orbital": {"eV": 1.91, "percent_on_the_guest": 34}}, "+1": {"nearest_atoms_Å": {"Si": [2.16, 2.16, 2.17, 2.18], "C": [2.19, 2.24, 2.26, 2.27, 2.28, 2.3]}, "largest_move_of_a_host_atom_Å": 0.33, "the_cell's_moment_μB": 1, "moment_on_the_guest_μB": 0.61, "highest_filled_orbital": {"percent_on_the_guest": 66}, "lowest_empty_orbital": {"eV": 1.54, "percent_on_the_guest": 70}}, "0": {"nearest_atoms_Å": {"Si": [2.14, 2.14, 2.14, 2.14], "C": [2.27, 2.27, 2.27, 2.27, 2.27, 2.28]}, "largest_move_of_a_host_atom_Å": 0.26, "the_cell's_moment_μB": 0, "highest_filled_orbital": {"eV": 1.28, "percent_on_the_guest": 68}, "lowest_empty_orbital": {"eV": 2.29, "percent_on_the_guest": 8}}}}, "HSE06": {"moments_and_shares": "Hirshfeld's and Voronoi's, in our DFT code", "by_charge": {"+4": {"nearest_atoms_Å": {"C": [1.91, 1.92, 2.18, 2.18], "Si": [2.36]}, "largest_move_of_a_host_atom_Å": 2.08, "the_cell's_moment_μB": 0, "highest_filled_orbital": {"eV": 0.11, "percent_on_the_guest": 43}, "lowest_empty_orbital": {"eV": 2.23, "percent_on_the_guest": 48}}, "+3": {"nearest_atoms_Å": {"C": [1.95, 1.98, 2.16, 2.21], "Si": [2.31]}, "largest_move_of_a_host_atom_Å": 2.09, "the_cell's_moment_μB": 1, "moment_on_the_guest_μB": 0.76, "highest_filled_orbital": {"eV": 0.98, "percent_on_the_guest": 55}, "lowest_empty_orbital": {"eV": 2.48, "percent_on_the_guest": 14}}, "+2": {"nearest_atoms_Å": {"C": [2.0, 2.26, 2.27, 2.27, 2.27, 2.44], "Si": [2.2, 2.21, 2.22, 2.22]}, "largest_move_of_a_host_atom_Å": 0.53, "the_cell's_moment_μB": 0, "highest_filled_orbital": {"eV": 0.71, "percent_on_the_guest": 38}, "lowest_empty_orbital": {"eV": 2.3, "percent_on_the_guest": 32}}, "+1": {"nearest_atoms_Å": {"Si": [2.15, 2.15, 2.16, 2.18], "C": [2.18, 2.23, 2.25, 2.26, 2.26, 2.28]}, "largest_move_of_a_host_atom_Å": 0.32, "the_cell's_moment_μB": 1, "moment_on_the_guest_μB": 0.52, "highest_filled_orbital": {"eV": 0.84, "percent_on_the_guest": 38}, "lowest_empty_orbital": {"eV": 2.27, "percent_on_the_guest": 38}}, "0": {"nearest_atoms_Å": {"Si": [2.13, 2.13, 2.13, 2.13], "C": [2.26, 2.26, 2.26, 2.26, 2.26, 2.27]}, "largest_move_of_a_host_atom_Å": 0.25, "the_cell's_moment_μB": 0, "highest_filled_orbital": {"eV": 1.22, "percent_on_the_guest": 39}, "lowest_empty_orbital": {"eV": 2.82, "percent_on_the_guest": 1}}}}, "DD-RSH-CAM": {"moments_and_shares": "Hirshfeld's and Voronoi's, in our DFT code", "by_charge": {"+4": {"nearest_atoms_Å": {"C": [1.91, 1.92, 2.18, 2.18], "Si": [2.36]}, "largest_move_of_a_host_atom_Å": 2.08, "the_cell's_moment_μB": 0, "highest_filled_orbital": {"eV": 0.05, "percent_on_the_guest": 42}, "lowest_empty_orbital": {"eV": 2.56, "percent_on_the_guest": 41}}, "+3": {"nearest_atoms_Å": {"C": [1.95, 1.98, 2.17, 2.2], "Si": [2.31]}, "largest_move_of_a_host_atom_Å": 2.1, "the_cell's_moment_μB": 1, "moment_on_the_guest_μB": 0.8, "highest_filled_orbital": {"eV": 0.82, "percent_on_the_guest": 55}, "lowest_empty_orbital": {"eV": 2.73, "percent_on_the_guest": 12}}, "+1": {"nearest_atoms_Å": {"Si": [2.15, 2.15, 2.16, 2.18], "C": [2.18, 2.23, 2.25, 2.26, 2.26, 2.28]}, "largest_move_of_a_host_atom_Å": 0.32, "the_cell's_moment_μB": 1, "moment_on_the_guest_μB": 0.53, "highest_filled_orbital": {"eV": 0.79, "percent_on_the_guest": 38}, "lowest_empty_orbital": {"eV": 2.59, "percent_on_the_guest": 37}}, "0": {"nearest_atoms_Å": {"Si": [2.12, 2.13, 2.13, 2.13], "C": [2.26, 2.26, 2.26, 2.26, 2.26, 2.27]}, "largest_move_of_a_host_atom_Å": 0.25, "the_cell's_moment_μB": 0, "highest_filled_orbital": {"eV": 1.15, "percent_on_the_guest": 38}, "lowest_empty_orbital": {"eV": 3.06, "percent_on_the_guest": 1}}}}}, "structure": {"host": {"relaxed_in": "r²SCAN", "relaxed_by": "our DFT code", "cell": {"a": 4.357}, "sites": [["Si", "4a", 0, 0, 0], ["C", "4c", 0.25, 0.25, 0.25]], "starting_structure": "a measured one from the Crystallography Open Database"}, "defect_in_r²SCAN": {"supercell_vectors_Å": [[0.0, -4.357, 8.713], [8.713, 0.0, 4.357], [-4.357, 8.713, 0.0]], "the_16_nearest_atoms_from_the_guest_by_charge_Å": {"+4": [["C", 0.91, -1.22, -1.18], ["C", 0.91, 1.19, 1.21], ["C", -1.45, 1.15, -1.16], ["C", -1.44, -1.16, 1.16], ["Si", -2.35, -0.01, 0.0], ["Si", 1.94, 2.22, -0.02], ["Si", 1.94, 0.01, -2.22], ["Si", 1.93, -0.04, 2.23], ["Si", 1.95, -2.24, 0.04], ["Si", -0.26, 2.21, -2.21], ["Si", -0.26, -2.22, 2.23], ["Si", -0.3, -2.23, -2.2], ["Si", -0.29, 2.21, 2.23], ["C", 2.98, 1.07, -1.09], ["C", 3.01, -1.09, 1.11], ["Si", -2.46, 0.01, -2.38]], "+3": [["C", 1.0, -1.14, -1.24], ["C", 0.99, 1.28, 1.16], ["C", -1.43, -1.12, 1.16], ["C", -1.41, 1.23, -1.19], ["Si", -2.3, 0.07, -0.03], ["Si", 1.98, 0.07, 2.19], ["Si", 2.01, -2.16, -0.02], ["Si", 1.99, 0.07, -2.26], ["Si", 1.99, 2.29, -0.04], ["Si", -0.22, -2.14, 2.19], ["Si", -0.21, -2.14, -2.24], ["Si", -0.21, 2.28, 2.17], ["Si", -0.21, 2.27, -2.23], ["Si", -2.42, -2.32, 0.01], ["Si", -2.41, 0.04, 2.35], ["C", 3.06, -1.02, 1.07]], "+1": [["Si", 1.24, -1.29, -1.22], ["Si", -1.17, -1.31, 1.27], ["Si", 1.32, 1.12, 1.31], ["Si", -1.28, 1.17, -1.32], ["C", -0.01, 2.19, -0.03], ["C", -2.24, -0.02, -0.04], ["C", -0.03, -0.03, -2.26], ["C", 2.27, -0.05, 0.02], ["C", 0.05, -0.04, 2.27], ["C", 0.01, -2.3, 0.02], ["Si", -1.08, 3.23, 1.09], ["Si", 1.11, 3.23, -1.11], ["Si", -3.26, 1.06, 1.1], ["Si", -1.07, 1.07, 3.28], ["Si", 3.28, 1.05, -1.1], ["Si", 1.1, 1.05, -3.29]], "0": [["Si", 1.22, -1.25, -1.23], ["Si", 1.26, 1.22, 1.22], ["Si", -1.24, 1.22, -1.25], ["Si", -1.22, -1.25, 1.24], ["C", 0.02, 2.27, -0.01], ["C", 0.02, -0.01, 2.27], ["C", 2.27, -0.01, 0.01], ["C", -2.27, 0.0, 0.0], ["C", -0.01, -0.02, -2.27], ["C", 0.0, -2.28, 0.01], ["Si", -1.08, 1.1, 3.27], ["Si", 3.27, 1.08, -1.1], ["Si", -1.08, 3.27, 1.09], ["Si", 1.09, 1.08, -3.28], ["Si", -3.27, 1.09, 1.1], ["Si", 1.11, 3.27, -1.1]]}}}, "notes": {"on all the methods": ["Charges from +4 to −2 were calculated, in a supercell of 72 atoms whose images lie 9.7 Å apart. There, at one mean-value k-point, away from Γ, VASP relaxed 98 defect structures with PBEsol, and then, with r²SCAN, the best at each charge that the defect held. A relaxation stops, often at its first step in the second functional, once it is predicted to gain under 4 meV more in the first or 8 meV in the second (16 after its first step), and that gain is counted. One that runs out of steps may have up to 50 meV left. The size correction (after Kumagai and Oba) uses a static permittivity of 9.9. Of the structures in PBEsol, 60 began from random places, at charges of +4, +3, +2, +1 and 0. Where PBEsol left other forms near the best there, the lowest few were relaxed in r²SCAN too. Last, seven in PBEsol began from the best structure of a nearby charge. That stage found no clearly lower state that is counted. After all that, two more structures were supplied, since other runs of ours suggested a lower state or a further stable charge. At +4 and +3 there were two that we had reached by relaxations, at this charge or others, from a structure that our searches by DFT had found for another guest in this crystal. Each was relaxed in r²SCAN in the first supercell and, if it was sound there, in the larger one, which decides. That lowered r²SCAN's own state by 0.78 eV at +4 and 0.40 eV at +3. Each form that we had reached so was also tried in PBEsol at any nearby charge where it seemed promising, and only the best were supplied. Its best at −2 was so far from stable in PBEsol that it was taken no further.", "But for what was supplied, only its likeliest places and some random ones were calculated, so a lower one may have been missed.", "A guest that takes a host atom's site, and leaves that atom between the others, can count as this defect too, but the search often misses such forms. The values aren't compared with those of the two as separate defects, which may cost less.", "At a charge of +4 and +3 it has in effect taken one Si's site in the first supercell, so the atom without a site is the host's.", "Only the nearest neighbours are listed, so longer bonds may be left out.", "Every value leaves out spin–orbit coupling, which in r²SCAN hardly changes the host's gap.", "The host was relaxed with its symmetry kept. On a coarser k-mesh that both codes took, VASP's gap with the supercell's PAW files differs from our DFT code's in HSE06 by +0.004 eV (+0.2%), and in DD-RSH-CAM by +0.025 eV (+1.0%).", "DD-RSH-CAM's share of exact exchange comes from the electronic permittivity in r²SCAN, and wasn't made self-consistent. Fitted to the screening in the random-phase approximation on r²SCAN's bands, its inverse range is 1.45 Å⁻¹.", "The search can still miss a lower structure. In 91 settled defects of a random sample, twelve further random starting structures at each charge that they held lowered the least energy at some Fermi level by over 0.1 eV in 11, in r²SCAN's first supercell. The median of those falls was 0.4 eV (17% of the gap), and the largest 1.9 eV. Counting unstable charges too, 27 of 424 states fell by over 0.1 eV. This record's values include no such further random structures.", "To scale any error here, 0.1 eV is 4.5% of this crystal's gap in HSE06. The tests and other runs of ours that the methods' notes cite mostly used earlier builds of the programs."], "on r²SCAN": ["Aligned by the mean electrostatic potential, HSE06's valence-band top lies 0.49 eV below r²SCAN's, and its conduction-band bottom 0.01 eV above r²SCAN's, whose gap is 1.72 eV with the supercell's settings. Unless it is said below, a deep level stays put while those edges move, so its depth changes by that edge's shift.", "With r²SCAN, VASP also relaxed the states that are stable or nearly so in a larger supercell, of 144 atoms whose images lie 12.7 Å apart, and corrected them likewise. That changed their energies by +0.07 eV at +4, +0.15 eV at +3, −0.04 eV at +2, −0.04 eV at +1 and −0.01 eV at 0. The results include those changes, while the structures and the relaxation that follows a capture are the first cell's. Any other charge takes the change of the nearest one that was repeated. Counting from the valence-band top, the first cell alone gave (+4/+3) at 0.45 eV; (+3/+1) at 1.15 eV; (+1/0) at 1.69 eV.", "The level (+3/+1) takes more than one electron at once, but there the charge +2 lies 0.03 eV higher, so near that a negative U isn't shown.", "At a charge of +4, it has 4 C at 1.92 to 2.18 Å, and one Si atom has moved 2.1 Å away from it. At a charge of +3, with one unpaired electron and 85% of the atoms' spin on one Mo, it has 4 C at 1.96 to 2.22 Å and 1 Si at 2.30 Å, and one Si atom has moved 2.1 Å away from it. At a charge of +1, with one unpaired electron and 74% of the atoms' spin on one Mo, it has 4 Si at 2.17 Å and 6 C at 2.19 to 2.30 Å. At a charge of 0, it has 4 Si at 2.14 Å and 6 C at 2.27 Å.", "From its element at 0 K, whatever else that would form, it costs 0.30 eV less.", "At a charge of +3 the defect can capture an electron from the conduction-band bottom, which frees 1.14 eV. The atoms then rearrange, by 17.6 amu^½ Å in mass-weighted distance, and give 0.52 eV to phonons, so the emission peaks at 0.62 eV. An atom moves by 1.5 Å or more, even to the nearest copy of the final structure. Any error in HSE06's gap passes into these energies. So this capture's relaxation may include a step from one well to another, which one pair of parabolas doesn't describe, and no phonon energy, Huang–Rhys factor, barrier or width is given. This capture is at the level (+3/+2), 1.08 eV above the valence-band top and 1.14 eV below the conduction-band bottom. That isn't among the levels above, since the state at a charge of +2 misses being stable by 0.03 eV where it comes nearest. In that state, it has 5 C at 2.00 to 2.28 Å and 4 Si at 2.20 to 2.24 Å. This isn't the light of a transition within Mo's own d or f shells, which wasn't calculated. In our tests of an earlier version of this method in GaN, emission peaks were 0.15 to 0.9 eV too low, or 4 to 26% of its gap. The guest has a host atom's site at a charge of +3 but not at +2, so the zero-phonon line and any relaxation energy include that rearrangement, which a capture may not bring about.", "Where Mo has a partly filled d or f shell, its levels are less sure, since r²SCAN misplaces such a shell.", "The size correction reaches 4.2 eV in the first supercell, so the energy at a charge of +4 and +3 is less sure.", "The chemical potentials rest on energies at 0 K in r²SCAN, by our DFT code, of the elements, the host and any competing phases, each relaxed within its symmetry and searched for lower magnetic states in small cells. Those phases were picked from lists of known and predicted crystals by earlier calculations and learned potentials' estimates, so one may have been missed. Unmeasured cells that seem to be only the host with a little of the guest weren't counted."], "on HSE06": ["Our DFT code then relaxed the perfect cell and nine of the defect's structures in HSE06, on the same lattice. The perfect cell's atoms hardly moved. The valence-band top is the perfect cell's highest level, moved by HSE06's step from its k-point to the true top, and the gap of 2.2 eV is HSE06's by our DFT code.", "At each structure's end our DFT code searched for a lower electronic state, with the net spin free. The atoms were held in that search, so it can miss a state that is lower only once they have moved. For the states that count it found none more than 0.03 eV lower.", "Last, this hybrid relaxed the defect straight from each supplied structure. At +4 and +3 that gave the state that counts, whose gain on relaxing is from there.", "With r²SCAN, VASP also relaxed the states that are stable or nearly so in a larger supercell, of 144 atoms whose images lie 12.7 Å apart, and corrected them likewise. That changed their energies by +0.07 eV at +4, +0.15 eV at +3, −0.04 eV at +2, −0.04 eV at +1 and −0.01 eV at 0. HSE06 wasn't run in that cell, and its energies at those charges are given the same changes. Any other charge takes the change of the nearest one that was repeated.", "As the Fermi level rises through the gap, the defect's charge goes from +4 to +3, then +2, then +1, then 0. (+4/+3) lies 0.42 eV above the valence-band top and 1.81 eV below the conduction-band bottom. (+3/+2) lies 0.80 eV above the valence-band top and 1.43 eV below the conduction-band bottom. (+2/+1) lies 0.83 eV above the valence-band top and 1.39 eV below the conduction-band bottom. (+1/0) lies 1.57 eV above the valence-band top and 0.65 eV below the conduction-band bottom. No negative state was found to be stable in the gap.", "Counting from the valence-band top, the study from r²SCAN's energies, in the same gap, has (+4/+3) at 0.53 eV; (+3/+1) at 1.05 eV; (+1/0) at 1.71 eV.", "At a charge of +4, it has 4 C at 1.91 to 2.18 Å, and one Si atom has moved 2.1 Å away from it. At a charge of +3, with one unpaired electron and 75% of the atoms' spin on one Mo, it has 4 C at 1.95 to 2.21 Å and 1 Si at 2.31 Å, and one Si atom has moved 2.1 Å away from it. At a charge of +2, it has 6 C at 2.00 to 2.44 Å and 4 Si at 2.21 Å. At a charge of +1, with one unpaired electron and 52% of the atoms' spin on one Mo, it has 4 Si at 2.16 Å and 6 C at 2.18 to 2.28 Å. At a charge of 0, it has 4 Si at 2.13 Å and 6 C at 2.26 Å.", "The defect's own relaxation in HSE06 gained 0.01 eV at +4, 0.01 eV at +3, 0.01 eV at +2, 0.01 eV at +1, 0.01 eV at 0 and 0.01 eV at −1.", "At a charge of +2 the defect can capture an electron from the conduction-band bottom, which frees 1.39 eV. The atoms then move, by 3.1 amu^½ Å in mass-weighted distance, and give 0.75 eV to phonons, so the emission peaks at 0.65 eV. Of that relaxation, 0.09 eV is the correction for the cell's size, mostly for the ions' polarisation beyond it. The motion and its forces are only those within the cell. By the forces that set off that motion, the phonons' mean energy is 57 meV, and so the Huang–Rhys factor is 13. That makes the band 0.49 eV wide at half its height in the cold, and 0.54 eV at 300 K. The two states' parabolas cross 0.14 eV up, which is the classical barrier to capture without light. Any error in HSE06's gap passes into these energies. Stiff modes rule the phonons' mean energy, so the Huang–Rhys factor is a lower bound. This isn't the light of a transition within Mo's own d or f shells, which wasn't calculated. This hybrid's light, as it's calculated here, wasn't checked against measurement.", "Where Mo has a partly filled d or f shell, its levels are less sure, since its starting structures and spins come mostly from semilocal functionals, and a hybrid too can misplace such a shell.", "The charge +2 is stable by only 0.01 eV, which is within this method's error, so it may not be stable at all."], "on DD-RSH-CAM": ["Our DFT code then relaxed the perfect cell and nine of the defect's structures in DD-RSH-CAM, on the same lattice. The perfect cell's atoms hardly moved. The valence-band top is the perfect cell's highest level, moved by DD-RSH-CAM's step from its k-point to the true top, and the gap of 2.4 eV is DD-RSH-CAM's by our DFT code. DD-RSH-CAM's share of exact exchange falls from 100% at short range to 15% at long range, which is the inverse of the crystal's electronic permittivity, and is half way between at 0.3 Å.", "At each structure's end our DFT code searched for a lower electronic state, with the net spin free. The atoms were held in that search, so it can miss a state that is lower only once they have moved. For the states that count it found none more than 0.03 eV lower.", "Last, this hybrid relaxed the defect straight from each supplied structure. At +4 and +3 that gave the state that counts, whose gain on relaxing is from there.", "With r²SCAN, VASP also relaxed the states that are stable or nearly so in a larger supercell, of 144 atoms whose images lie 12.7 Å apart, and corrected them likewise. That changed their energies by +0.07 eV at +4, +0.15 eV at +3, −0.04 eV at +2, −0.04 eV at +1 and −0.01 eV at 0. DD-RSH-CAM wasn't run in that cell, and its energies at those charges are given the same changes. Any other charge takes the change of the nearest one that was repeated.", "As the Fermi level rises through the gap, the defect's charge goes from +4 to +3, then +1, then 0. (+4/+3) lies 0.49 eV above the valence-band top and 1.96 eV below the conduction-band bottom. (+3/+1) lies 0.96 eV above the valence-band top and 1.48 eV below the conduction-band bottom. It takes more than one electron at once, but there the charge +2 lies 0.01 eV higher, so near that a negative U isn't shown. (+1/0) lies 1.71 eV above the valence-band top and 0.74 eV below the conduction-band bottom. No negative state was found to be stable in the gap.", "Counting from the valence-band top, the study from r²SCAN's energies, in HSE06's gap of 2.2 eV, has (+4/+3) at 0.53 eV; (+3/+1) at 1.05 eV; (+1/0) at 1.71 eV. That puts (+4/+3) 1.70 eV, (+3/+1) 1.17 eV and (+1/0) 0.51 eV below HSE06's conduction-band bottom.", "At a charge of +4, it has 4 C at 1.91 to 2.18 Å, and one Si atom has moved 2.1 Å away from it. At a charge of +3, with one unpaired electron and 79% of the atoms' spin on one Mo, it has 4 C at 1.95 to 2.20 Å and 1 Si at 2.31 Å, and one Si atom has moved 2.1 Å away from it. At a charge of +1, with one unpaired electron and 53% of the atoms' spin on one Mo, it has 4 Si at 2.16 Å and 6 C at 2.18 to 2.28 Å. At a charge of 0, it has 4 Si at 2.13 Å and 6 C at 2.26 Å.", "The defect's own relaxation in DD-RSH-CAM gained 0.01 eV at +4, 0.02 eV at +3, 0.01 eV at +2, 0.02 eV at +1, 0.01 eV at 0 and 0.01 eV at −1.", "The following capture's numbers are only for information, and aren't settled, since one of its two states isn't counted as stable. At a charge of +3 the defect can capture an electron from the conduction-band bottom, which frees 1.47 eV. The atoms then rearrange, by 17.9 amu^½ Å in mass-weighted distance, and give 0.88 eV to phonons, so the emission peaks at 0.60 eV. An atom moves by 1.5 Å or more, even to the nearest copy of the final structure. Any error in DD-RSH-CAM's gap passes into these energies. So this capture's relaxation may include a step from one well to another, which one pair of parabolas doesn't describe, and no phonon energy, Huang–Rhys factor, barrier or width is given. This capture is at the level (+3/+2), 0.97 eV above the valence-band top and 1.47 eV below the conduction-band bottom. That isn't among the levels above, since the state at a charge of +2 misses being stable by 0.01 eV where it comes nearest. In that state, it has 6 C at 2.00 to 2.44 Å and 4 Si at 2.21 Å. The guest has a host atom's site at a charge of +3 but not at +2, so the zero-phonon line and any relaxation energy include that rearrangement, which a capture may not bring about.", "Where Mo has a partly filled d or f shell, its levels are less sure, since its starting structures and spins come mostly from semilocal functionals, and a hybrid too can misplace such a shell."]}, "run_times": ["HSE06 single point, with a search for lower states, in our DFT code (72 atoms): 85 s on 8 vCPUs (AMD EPYC).", "HSE06 relaxation, with a search for lower states, in our DFT code, 2 runs (72 to 73 atoms): 34 to 194 s each on 8 vCPUs (AMD EPYC).", "HSE06 band edges of the host in our DFT code (2 atoms): 5 s on 16 vCPUs (AMD EPYC).", "HSE06 relaxation, with a search for lower states, in our DFT code, 6 runs (73 atoms): 12 to 26 s each on one H200.", "DD-RSH-CAM single point, with a search for lower states, in our DFT code (72 atoms): 107 s on 8 vCPUs (AMD EPYC).", "DD-RSH-CAM relaxation, with a search for lower states, in our DFT code, 2 runs (72 to 73 atoms): 48 to 354 s each on 8 vCPUs (AMD EPYC).", "DD-RSH-CAM band edges of the host in our DFT code (2 atoms): 7 s on 16 vCPUs (AMD EPYC).", "DD-RSH-CAM relaxation, with a search for lower states, in our DFT code, 6 runs (73 atoms): 19 to 32 s each on one H200.", "HSE06 relaxation, with a search for lower states, in our DFT code, 2 runs (73 atoms): 15 to 16 s each on one H100.", "HSE06 single point, with a search for lower states, in our DFT code (73 atoms): 11 s on one H200.", "DD-RSH-CAM relaxation, with a search for lower states, in our DFT code, 3 runs (73 atoms): 23 to 49 s each on one H100.", "DD-RSH-CAM single point, with a search for lower states, in our DFT code (73 atoms): 12 s on one H100.", "HSE06 single point of a reference in our DFT code (1 atoms): 22 s on 8 vCPUs (AMD EPYC).", "r²SCAN single point, with a search for lower states, in our DFT code, 5 runs (72 to 73 atoms): 24 to 102 s each on 8 vCPUs (AMD EPYC, AMD EPYC 9755, Intel Xeon).", "r²SCAN single point of a reference in our DFT code (1 atoms): 4 s on 8 vCPUs (AMD EPYC).", "G₀W₀ of the host in our DFT code (2 atoms): 7 s on 16 vCPUs (AMD EPYC).", "G₀W₀ of a doped supercell in our DFT code, 3 runs (73 atoms): 23 to 87 s each on 16 vCPUs (AMD EPYC, Intel Xeon)."]}